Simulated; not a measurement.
{"formula": "Ag6Zn2Al", "space_group": "C2/c", "property": "orbital make-up of the electronic states", "method": {"name": "r²SCAN, with Löwdin's projections of the states", "program": "our DFT code", "known_error": "In our tests on 61 crystals, our DFT code and VASP agreed within 0.05 eV on a centre and 1 point on a share nine times in ten, but another choice of orbitals often changes a share by 10 to 60% of itself, and typically moves a centre by 0.1 eV, or by 0.3 for an early metal's d and 0.7 for a metal's p."}, "notes": ["Our DFT code projects the states on free atoms' orbitals, made orthogonal by Löwdin's method, and our own script averages over energy, so counts and shares are approximate.", "A shell's centre is the mean energy of the middle 80% of its filled states, over all its element's atoms, and its marks are the means around their 10% and 90% points. Its count includes its share of the bonds, so a formally empty shell has one too.", "In our tests against measurement (in arXiv:1505.05245 and arXiv:2007.11150), r²SCAN put the d states of Zn and Cd 1.6 to 3.2 eV too high.", "Energies are from the Fermi level, and states are counted down to −12 eV, or −17 for Zn 3d and Al 3p. A shell may have gaps between its marks, so its centre is a mean and needn't be a level. Weight in a distant band can pull a mark far out, and the centre too.", "Densities of states are of both spins, and are converged to about 5%, except beside narrow peaks and in dips. Those at the Fermi level are averaged over about 0.1 eV, so beside a steep edge they take in its tail."], "caution": "Some of these results are doubtful; see the notes after them.", "values": {"filled_shells": {"Ag 4d": {"electrons_per_atom": 9.8, "centre_eV": -5.32, "lower_mark_eV": -6.7, "upper_mark_eV": -4.0}, "Zn 3d": {"electrons_per_atom": 10.0, "centre_eV": -7.79, "lower_mark_eV": -8.0, "upper_mark_eV": -7.0}, "Al 3p": {"electrons_per_atom": 2.7, "centre_eV": -3.63, "lower_mark_eV": -7.1, "upper_mark_eV": -0.6}}, "states_at_the_fermi_level_per_eV_per_atom": 0.25, "mean_states_per_eV_per_atom_in_ranges_from_the_fermi_level": {"−1.5 to 0 eV": 0.25, "−0.3 to 0 eV": 0.25, "0 to 0.3 eV": 0.23, "0 to 1.5 eV": 0.24}, "shares_at_the_fermi_level_percent": {"Al 3p": 19, "Ag 4d": 11, "the rest": 70}, "states_at_the_fermi_level_per_eV_per_atom_of_its_element": {"Ag 4d": 0.04, "Zn 3d": 0.004, "Al 3p": 0.41}}, "structure": {"cell": {"a": 13.071, "b": 9.444, "c": 4.815, "beta": 97.39}, "sites": [["Ag", "8f", 0.0579, 0.1239, 0.0211], ["Ag", "8f", 0.1097, 0.3761, 0.3061], ["Ag", "8f", 0.2238, 0.3732, 0.8488], ["Zn", "8f", 0.1663, 0.1239, 0.5834], ["Al", "4e", 0, 0.6268, 0.25]], "relaxed_in": "r²SCAN", "starting_structure": "a calculated one from the Alexandria database"}, "ground_state": {"method": "r²SCAN", "program": "our DFT code", "energy_above_hull_meV_per_atom": 53, "magnetic_order": "none"}, "notes_on_the_results": {"notes": ["Within 1.5 eV of the Fermi level the density of states, per eV and atom and averaged over about 0.1 eV, is highest (0.32) at the lower end of that range. Within 1.5 eV of the Fermi level it is lowest (0.22) at −0.85 eV.", "The rest of the states lies in shells that aren't named, such as most elements' outer s, or in no orbital, as between the atoms. At the Fermi level it is so large that the named shells are a poor description. Most metals' empty p shells aren't projected on, so their neighbours' counts and shares take in part of that weight."]}, "run_times": {"this_property": ["Our DFT code, r²SCAN single point with density of states (18 atoms, 200 k-points, 1,134-point k-mesh for the density of states): 2.1 min on 16 vCPUs (Intel Xeon)."]}}